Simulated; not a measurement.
{"formula": "Ba3CaRhO6", "space_group": "R-3c", "property": "band gap", "method": {"name": "HSE06, without phonons or spin–orbit coupling", "program": "dft", "known_error": "In our one test on a magnet of a 4d or 5d metal HSE06's gap was about 2 eV wider than the measured one, and in 44 magnetic insulators of 3d metals it missed by 0.7 eV on average."}, "notes": ["An atomic sphere holds only a third to three quarters of a 4d or 5d ion's spin.", "The remaining notes are on the crystal's structure and ground state.", "r²SCAN can choose the wrong magnetic order, or give one to a crystal that really has none."], "caution": "Some of these results are doubtful; see the notes after them.", "values": {"band_gap_eV": 1.52, "gap_type": "direct", "valence_top_at": "Γ", "conduction_bottom_at": "Γ", "least_direct_gap_eV": 1.52, "sizes_of_the_largest_moments_within_atomic_spheres_μB": {"Rh": 0.6}}, "structure": {"cell": {"a": 10.241, "c": 11.7}, "sites": [["Ba", "18e", 0.3634, 0, 0.25], ["Ca", "6a", 0, 0, 0.25], ["Rh", "6b", 0, 0, 0], ["O", "36f", 0.0186, 0.168, 0.3943]], "relaxed_in": "r²SCAN", "starting_structure": "a guess, made by putting other elements into another crystal's structure, and relaxing or resizing it with learned potentials"}, "ground_state": {"method": "r²SCAN", "program": "dft", "energy_above_hull_meV_per_atom": 0, "band_gap_eV": 0.15, "magnetic_order": "ferromagnetic", "kind_of_order_is_decided_in_this_method": false}, "notes_on_the_results": {"notes": ["Both edges belong to the minority spin.", "HSE06 can hold up moments and open a false gap in a compound of a 4d or 5d metal that is really a metal, as many ruthenates and molybdates are.", "The remaining notes are on the crystal's structure and ground state.", "The magnetic order is undecided, since the lowest states are too close to rank with confidence.", "A distortion to a lower symmetry strains the crystal by up to 0.7% and shifts atoms by up to 0.04 Å, which is averaged out in the structure that is given.", "The ground state leaves out spin–orbit coupling, which is strong on Rh, and can change or remove the moments, and with them the order and any gap."]}, "run_times": {"this_property": ["HSE06 single point with band energies, 2 runs (22 atoms, 3×3×3 k-mesh, spin-polarised): 1.7 min (bands at 5 k-points) and 1.8 min (bands at 6 k-points) on 16 vCPUs (AMD EPYC)."]}}